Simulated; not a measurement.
{"formula": "Cs2NpBr6", "space_group": "Fm-3m", "property": "effective masses", "method": {"name": "r²SCAN+rVV10 without spin–orbit coupling or phonons, as the bare bands' conductivity masses, averaged over each edge's carriers at 300 K", "program": "The DFT code and BoltzTraP2 26.3.1"}, "notes": ["The distance to the next band is the least at one k-point, among the states within 0.1 eV of the edge.", "The masses are averaged over magnetic domains.", "The moments are held in their order, which a real crystal may have lost at 300 K. Another order, even of nearly the same energy, can halve or double a heavy mass.", "In reality an actinide's 5f bands are much changed by spin–orbit coupling and by correlation, which are left out, so the figures for any edge that is made of them are only a rough guide.", "The remaining notes are on the crystal's structure and ground state.", "A partly filled 5f shell has several states in r²SCAN, and a calculation can end in one that is up to 0.1 eV per atom above the lowest, with another gap and another ranking of the magnetic orders. An order of the 5f electrons can distort a crystal far more here than it really does: in our tests it strained a cubic one by 3.5%.", "The ground state's moments on neptunium are the spins alone, without the orbital moments that spin–orbit coupling brings. The real moments on neptunium, and their order, may be quite different, or they may vanish.", "r²SCAN puts the filled 5f levels of neptunium too high and the empty ones too low, so the real gap may be much wider than r²SCAN's, as it was by 1.5 to 2 eV in our tests of three dioxides.", "With spin–orbit coupling a gap in r²SCAN+rVV10 is usually too narrow, so it needn't be nearer the real one than the gap without.", "r²SCAN+rVV10 can choose the wrong magnetic order, or give one to a crystal that really has none."], "caution": "Some of these results are doubtful; see the notes after them.", "structure": {"cell": {"a": 10.974}, "sites": [["Cs", "8c", 0.25, 0.25, 0.25], ["Np", "4a", 0, 0, 0], ["Br", "24e", 0.2512, 0, 0]], "relaxed_in": "r²SCAN+rVV10", "starting_structure": "a calculated one from the Materials Project"}, "values": {"electron_mass_mₑ": 7.8, "electron_density_of_states_mass_mₑ": 11, "effective_density_of_conduction_states_at_300_K_per_cm3": 9.4e+20, "distance_to_the_next_conduction_band_of_its_spin_eV": 0.0, "hole_mass_mₑ": 14, "hole_density_of_states_mass_mₑ": 11, "effective_density_of_valence_states_at_300_K_per_cm3": 9.7e+20, "distance_to_the_next_valence_band_of_its_spin_eV": 0.0}, "ground_state": {"method": "r²SCAN+rVV10", "program": "dft", "energy_above_hull_meV_per_atom": 0, "magnetic_order": "antiferromagnetic"}, "notes_on_the_results": {"notes": ["HSE06 puts a band edge in another valley, so the masses may differ from these.", "The gap of these bands, 1.73 eV, is well under HSE06's, 3.24, so their edges may be other states than the real ones, or have other shapes.", "The magnetic cell is twice as large as the crystal's primitive cell. That folds the bands, so the next band can be the same one, brought from another wavevector.", "A check of the slopes at some points suggests that the interpolation makes the electrons about 7% too light.", "The remaining notes are on the crystal's structure and ground state.", "The crystal's relaxation began in space group I4/mmm with 9 atoms in the primitive cell, and ended within 0.03 Å of the higher symmetry of space group Fm-3m.", "The spins lie 7.8 Å or more apart and hardly couple, so they would be paramagnetic at all but the lowest temperatures."], "on_the_method": {"known_error": "We have no test on magnets or on bands as narrow as its electrons' and holes', whose masses depend strongly on the functional, and whose real carriers often hop as small polarons."}}, "run_times": {"this_property": ["r²SCAN+rVV10 single point with band energies, 5 runs (18 atoms, 64 k-points, spin-polarised): from 26 s (bands at 18 k-points) to 2.7 min (bands at 320 k-points) on 16 vCPUs (AMD EPYC), summing to 7.2 min.", "BoltzTraP2, band interpolation and Boltzmann transport (18 atoms, 14 bands, 186 irreducible k-points): 5 s on 4 vCPUs (Intel Xeon).", "Together these used 1.9 vCPU-hours."]}}